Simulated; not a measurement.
{"formula": "CdUO4", "space_group": "R-3m", "property": "infrared spectrum", "method": {"name": "r²SCAN, from the harmonic vibrations at Γ and the Born charges", "program": "dft", "known_error": "In our tests of r²SCAN on 200 measured infrared and Raman lines of 41 crystals, half of the frequencies were within 1.6% and nine in ten within 7%, soft ones worst, but no intensity was compared with a measurement."}, "notes": ["By symmetry, the optical modes are 2A1g + 2Eg, seen in Raman spectra alone; and 3A2u + 3Eu, seen in infrared spectra alone.", "Only a few kinds of bond are examined in naming a mode's motion, so it may also stretch others.", "The lines are at their harmonic, transverse frequencies. Stability away from Γ wasn't calculated. Intensities are areas, averaged over directions and for a mole of the formula as it's written. A relative one has the largest as 100, and is null where symmetry forbids the line. Brackets give the direction of the field that is absorbed. Only the main shares of the kinetic energy are given.", "In our test on UO₂F₂, two programs' U–O stretches differed by 5 to 7%.", "The values leave out spin–orbit coupling.", "The remaining notes are on the crystal's structure and ground state.", "A real form can lie above another if it is made at high pressure or temperature. DFT can also misrank two forms, as r²SCAN puts rutile above anatase, and hcp Co above bcc.", "Where empty 5f levels set the gap, that in r²SCAN can be far narrower than a hybrid functional's, and we haven't tested it against measurement.", "With spin–orbit coupling a gap in r²SCAN is usually too narrow, so it needn't be nearer the real one than the gap without."], "caution": "The crystal's structure or ground state is in some doubt; see the notes after the results.", "structure": {"cell": {"a": 3.851, "c": 17.637}, "sites": [["Cd", "3a", 0, 0, 0], ["U", "3b", 0, 0, 0.5], ["O", "6c", 0, 0, 0.1378], ["O", "6c", 0, 0, 0.3872]], "relaxed_in": "r²SCAN", "starting_structure": "a measured one from the Crystallography Open Database"}, "values": {"infrared_active_lines": 6, "strongest_line_cm-1": 275, "its_intensity_km_per_mol": 2798, "total_intensity_km_per_mol": 6514, "highest_polar_longitudinal_frequency_cm-1": 701, "lines": [{"frequency_cm-1": 94, "symmetry": "Eu (⊥ c)", "relative_intensity": 0, "raman_active": false, "kinetic_energy": "Cd 70%, U 28%"}, {"frequency_cm-1": 156, "symmetry": "A2u (∥ c)", "relative_intensity": 9, "raman_active": false, "kinetic_energy": "Cd 72%, U 18%"}, {"frequency_cm-1": 275, "symmetry": "Eu (⊥ c)", "relative_intensity": 100, "raman_active": false, "kinetic_energy": "O 85%"}, {"frequency_cm-1": 295, "symmetry": "Eg", "relative_intensity": null, "raman_active": true, "kinetic_energy": "O 100%"}, {"frequency_cm-1": 353, "symmetry": "A1g", "relative_intensity": null, "raman_active": true, "kinetic_energy": "O 100%"}, {"frequency_cm-1": 363, "symmetry": "A2u (∥ c)", "relative_intensity": 0, "raman_active": false, "kinetic_energy": "O 92%"}, {"frequency_cm-1": 380, "symmetry": "Eu (⊥ c)", "relative_intensity": 45, "raman_active": false, "kinetic_energy": "O 98%", "motion": "stretches U–O"}, {"frequency_cm-1": 467, "symmetry": "A2u (∥ c)", "relative_intensity": 78, "raman_active": false, "kinetic_energy": "O 82%, U 17%", "motion": "stretches U–O"}, {"frequency_cm-1": 524, "symmetry": "Eg", "relative_intensity": null, "raman_active": true, "kinetic_energy": "O 100%", "motion": "stretches U–O"}, {"frequency_cm-1": 659, "symmetry": "A1g", "relative_intensity": null, "raman_active": true, "kinetic_energy": "O 100%", "motion": "stretches U–O"}]}, "ground_state": {"method": "r²SCAN", "program": "dft", "energy_above_hull_meV_per_atom": 17, "magnetic_order": "none"}, "notes_on_the_results": {"notes": ["The Born charges, as means over directions and each element's atoms, are 2.79 for Cd, 7.21 for U and −2.50 for O. A line's dipole needn't follow from the mean Born charges, since their principal values run from 2.42 to 3.52 for Cd and from −4.07 to −1.03 for O.", "The remaining notes are on the crystal's structure and ground state.", "The crystal lies 17 meV per atom above another structure of this formula, a measured one (COD 1539975) in space group Cmmm."]}, "run_times": {"this_property": ["r²SCAN DFPT Γ-point phonons, permittivity and Born charges with their ground state (6 atoms, 196 k-points, 256-point k-mesh for the field's response in a reduced basis, 672-point k-mesh for the sum of the electric susceptibility): 3.1 min on 16 vCPUs (Intel Xeon)."]}}